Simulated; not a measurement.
{"series": "Ions by the loss of I from CBrIX2, in the gas", "what_changes": "the ligand X", "about": "These values are gathered from the members' own records, and the series may have further members that aren't given here. A pair of members is compared in the methods that have both. The methods disagree on it if two put it in opposite orders, each by more than any stated margin, and it's otherwise too close to tell if one is within that margin. Signs are counted likewise. A percentage is null where the mean size is within the margin. Agreement between methods doesn't show that they're right.", "quantities": [{"quantity": "the threshold at 0 K of dissociative attachment, with the electron on what is lost, in eV", "methods_and_checks": ["A threshold is the least energy that an electron has to bring for the parts at rest, with no barrier or resonance calculated, and a negative one means that the step gives out energy. Single points in PySCF, in a triple-zeta basis with diffuse functions (quadruple zeta for CCSD(T)), on ωB97X-D3(BJ) structures, with a shared spin–orbit shift and, unless the value is vertical, zero-point energy. A member may never have been made. Each ion has the lowest form that any start reached. Other isomers weren't searched for, and may lie lower. Thresholds of attachment aren't checked against measurements."], "members": [{"member": "e⁻ + CH2BrI → CH2Br + I⁻ (X = H)", "ωB97M-V": -0.85, "PBE0-D3(BJ)": -0.85, "r²SCAN-D4": -1.03, "B2GP-PLYP-D3(BJ)": -0.81, "CCSD(T)": -0.84}, {"member": "e⁻ + CF2BrI → CF2Br + I⁻ (X = F)", "ωB97M-V": -0.9, "PBE0-D3(BJ)": -0.98, "r²SCAN-D4": -1.07, "B2GP-PLYP-D3(BJ)": -0.92, "CCSD(T)": -0.91}, {"member": "e⁻ + CCl2BrI → CCl2Br + I⁻ (X = Cl)", "ωB97M-V": -1.35, "PBE0-D3(BJ)": -1.44, "r²SCAN-D4": -1.58, "B2GP-PLYP-D3(BJ)": -1.28, "CCSD(T)": -1.3}], "agreement": {"margin": 0.05, "all methods": {"on_each_member's_sign": {"agree": 3, "disagree": 0}, "on_each_pair's_order": {"agree": 2, "disagree": 0, "too_close_to_tell": 1}}, "PBE0-D3(BJ) against ωB97M-V": {"on_each_member's_sign": {"agree": 3, "disagree": 0}, "on_each_pair's_order": {"agree": 2, "disagree": 0, "too_close_to_tell": 1}, "mean_difference": -0.0567, "mean_absolute_difference_as_percent_of_the_mean_size": 5.5, "mean_absolute_difference_in_changes_between_members_as_percent_of_their_mean_size": 18.0}, "r²SCAN-D4 against ωB97M-V": {"on_each_member's_sign": {"agree": 3, "disagree": 0}, "on_each_pair's_order": {"agree": 2, "disagree": 0, "too_close_to_tell": 1}, "mean_difference": -0.193, "mean_absolute_difference_as_percent_of_the_mean_size": 18.7, "mean_absolute_difference_in_changes_between_members_as_percent_of_their_mean_size": 12.0}, "B2GP-PLYP-D3(BJ) against ωB97M-V": {"on_each_member's_sign": {"agree": 3, "disagree": 0}, "on_each_pair's_order": {"agree": 2, "disagree": 0, "too_close_to_tell": 1}, "mean_difference": 0.03, "mean_absolute_difference_as_percent_of_the_mean_size": 4.2, "mean_absolute_difference_in_changes_between_members_as_percent_of_their_mean_size": 18.0}, "CCSD(T) against ωB97M-V": {"on_each_member's_sign": {"agree": 3, "disagree": 0}, "on_each_pair's_order": {"agree": 2, "disagree": 0, "too_close_to_tell": 1}, "mean_difference": 0.0167, "mean_absolute_difference_as_percent_of_the_mean_size": 2.3, "mean_absolute_difference_in_changes_between_members_as_percent_of_their_mean_size": 12.0}}}, {"quantity": "the threshold at 0 K of dissociative ionisation, in eV", "methods_and_checks": ["A threshold is the least energy that an electron has to bring for the parts at rest, with no barrier or resonance calculated, and a negative one means that the step gives out energy. Single points in PySCF, in a triple-zeta basis with diffuse functions (quadruple zeta for CCSD(T)), on ωB97X-D3(BJ) structures, with a shared spin–orbit shift and, unless the value is vertical, zero-point energy. A member may never have been made. Each ion has the lowest form that any start reached. Other isomers weren't searched for, and may lie lower. The check that follows covers only the members that are marked as within it. On 16 measured thresholds of dissociative ionisation (of halomethanes, three hydrides and three carbonyls), ωB97M-V is off by a mean of 0.25 eV (2.1%), which passes the limit of 3% that was set beforehand, as do its trends."], "members": [{"member": "e⁻ + CH2BrI → CH2Br⁺ + I + 2 e⁻ (X = H)", "note": "It's within the check.", "ωB97M-V": 10.64, "PBE0-D3(BJ)": 10.83, "r²SCAN-D4": 10.77, "B2GP-PLYP-D3(BJ)": 10.67, "CCSD(T)": 10.66}, {"member": "e⁻ + CF2BrI → CF2Br⁺ + I + 2 e⁻ (X = F)", "note": "It's within the check.", "ωB97M-V": 10.28, "PBE0-D3(BJ)": 10.4, "r²SCAN-D4": 10.36, "B2GP-PLYP-D3(BJ)": 10.35, "CCSD(T)": 10.4}, {"member": "e⁻ + CCl2BrI → CCl2Br⁺ + I + 2 e⁻ (X = Cl)", "note": "It's within the check.", "ωB97M-V": 9.48, "PBE0-D3(BJ)": 9.51, "r²SCAN-D4": 9.37, "B2GP-PLYP-D3(BJ)": 9.54, "CCSD(T)": 9.62}], "agreement": {"margin": 0.05, "all methods": {"on_each_member's_sign": {"agree": 3, "disagree": 0}, "on_each_pair's_order": {"agree": 3, "disagree": 0}}, "PBE0-D3(BJ) against ωB97M-V": {"on_each_member's_sign": {"agree": 3, "disagree": 0}, "on_each_pair's_order": {"agree": 3, "disagree": 0}, "mean_difference": 0.113, "mean_absolute_difference_as_percent_of_the_mean_size": 1.1, "mean_absolute_difference_in_changes_between_members_as_percent_of_their_mean_size": 13.8}, "r²SCAN-D4 against ωB97M-V": {"on_each_member's_sign": {"agree": 3, "disagree": 0}, "on_each_pair's_order": {"agree": 3, "disagree": 0}, "mean_difference": 0.0333, "mean_absolute_difference_as_percent_of_the_mean_size": 1.1, "mean_absolute_difference_in_changes_between_members_as_percent_of_their_mean_size": 20.7}, "B2GP-PLYP-D3(BJ) against ωB97M-V": {"on_each_member's_sign": {"agree": 3, "disagree": 0}, "on_each_pair's_order": {"agree": 3, "disagree": 0}, "mean_difference": 0.0533, "mean_absolute_difference_as_percent_of_the_mean_size": 0.5, "mean_absolute_difference_in_changes_between_members_as_percent_of_their_mean_size": 3.4}, "CCSD(T) against ωB97M-V": {"on_each_member's_sign": {"agree": 3, "disagree": 0}, "on_each_pair's_order": {"agree": 3, "disagree": 0}, "mean_difference": 0.0933, "mean_absolute_difference_as_percent_of_the_mean_size": 0.9, "mean_absolute_difference_in_changes_between_members_as_percent_of_their_mean_size": 10.3}}}, {"quantity": "the threshold at 0 K of dissociative attachment, with the electron on what remains, in eV", "methods_and_checks": ["A threshold is the least energy that an electron has to bring for the parts at rest, with no barrier or resonance calculated, and a negative one means that the step gives out energy. Single points in PySCF, in a triple-zeta basis with diffuse functions (quadruple zeta for CCSD(T)), on ωB97X-D3(BJ) structures, with a shared spin–orbit shift and, unless the value is vertical, zero-point energy. A member may never have been made. Each ion has the lowest form that any start reached. Other isomers weren't searched for, and may lie lower. Thresholds of attachment aren't checked against measurements."], "members": [{"member": "e⁻ + CH2BrI → CH2Br⁻ + I (X = H)", "ωB97M-V": 1.18, "PBE0-D3(BJ)": 1.39, "r²SCAN-D4": 1.28, "B2GP-PLYP-D3(BJ)": 1.3, "CCSD(T)": 1.2}, {"member": "e⁻ + CF2BrI → CF2Br⁻ + I (X = F)", "ωB97M-V": -0.31, "PBE0-D3(BJ)": -0.06, "r²SCAN-D4": -0.19, "B2GP-PLYP-D3(BJ)": -0.19, "CCSD(T)": -0.26}, {"member": "e⁻ + CCl2BrI → CCl2Br⁻ + I (X = Cl)", "ωB97M-V": -0.53, "PBE0-D3(BJ)": -0.41, "r²SCAN-D4": -0.61, "B2GP-PLYP-D3(BJ)": -0.41, "CCSD(T)": -0.55}], "agreement": {"margin": 0.05, "all methods": {"on_each_member's_sign": {"agree": 3, "disagree": 0}, "on_each_pair's_order": {"agree": 3, "disagree": 0}}, "PBE0-D3(BJ) against ωB97M-V": {"on_each_member's_sign": {"agree": 3, "disagree": 0}, "on_each_pair's_order": {"agree": 3, "disagree": 0}, "mean_difference": 0.193, "mean_absolute_difference_as_percent_of_the_mean_size": 28.7, "mean_absolute_difference_in_changes_between_members_as_percent_of_their_mean_size": 7.6}, "r²SCAN-D4 against ωB97M-V": {"on_each_member's_sign": {"agree": 3, "disagree": 0}, "on_each_pair's_order": {"agree": 3, "disagree": 0}, "mean_difference": 0.0467, "mean_absolute_difference_as_percent_of_the_mean_size": 14.9, "mean_absolute_difference_in_changes_between_members_as_percent_of_their_mean_size": 11.7}, "B2GP-PLYP-D3(BJ) against ωB97M-V": {"on_each_member's_sign": {"agree": 3, "disagree": 0}, "on_each_pair's_order": {"agree": 3, "disagree": 0}, "mean_difference": 0.12, "mean_absolute_difference_as_percent_of_the_mean_size": 17.8, "mean_absolute_difference_in_changes_between_members_as_percent_of_their_mean_size": 0.0}, "CCSD(T) against ωB97M-V": {"on_each_member's_sign": {"agree": 3, "disagree": 0}, "on_each_pair's_order": {"agree": 3, "disagree": 0}, "mean_difference": 0.0167, "mean_absolute_difference_as_percent_of_the_mean_size": 4.5, "mean_absolute_difference_in_changes_between_members_as_percent_of_their_mean_size": 4.1}}}]}